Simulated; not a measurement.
{"formula": "Na3Si17", "space_group": "Fd-3m", "property": "relaxed structure and ground state", "method": {"name": "MS2", "program": "VASP 6.6.1", "in_general": "The crystal is relaxed with density functional theory in VASP, a plane-wave PAW code, using MS2, a meta-GGA functional, with spin. DFT starts from a learned potential's guess (PET-MAD or PET-OMat) where that lies near the starting structure, and from the starting structure too where the guess goes far. A few collinear magnetic orders are tried wherever a moment survives, and the relaxation keeps the starting symmetry unless such an order lowers it. All this is at 0 K, for perfectly ordered crystals, without zero-point energy, spin–orbit coupling, a Hubbard U or long-range dispersion forces. VASP gives the energies, forces and stresses, and our own optimiser moves the atoms and the cell, with the stress corrected for the finite cutoff. In our tests, runs on one structure settled in states up to 0.17 eV per atom apart, and volumes were up to 8% too small."}, "structure": {"origin_choice": 2, "cell": {"a": 14.67}, "sites": [["Na", "8a", 0.125, 0.125, 0.125], ["Na", "16d", 0.5, 0.5, 0.5], ["Si", "8b", 0.375, 0.375, 0.375], ["Si", "32e", 0.2823, 0.2823, 0.2823], ["Si", "96g", 0.0674, 0.0674, 0.8711]], "relaxed_in": "MS2", "starting_structure": "a measured one from the Crystallography Open Database", "before_relaxation": {"space_group": "Fd-3m", "origin_choice": 2, "cell": {"a": 14.716}, "sites": [["Na", "8a", 0.125, 0.125, 0.125], ["Na", "16d", 0.5, 0.5, 0.5], ["Si", "8b", 0.375, 0.375, 0.375], ["Si", "32e", 0.282, 0.282, 0.282], ["Si", "96g", 0.0674, 0.0674, 0.8712]]}}, "values": {"volume_Å3_per_atom": 19.73, "density_g_per_cm3": 2.3, "formation_energy_eV_per_atom": 0.031, "band_gap_eV": 0.0, "magnetic_order": "none"}, "measured": ["Measured at an unlisted temperature: a = 14.716 Å (Stefanoski et al., Crystal Growth & Design, 2013; COD 4507227). The relaxed volume is 0.9% smaller. In the measured cell, the relaxed fractional coordinates put every atom within 0.01 Å of its measured place."], "notes_on_the_results": {"notes": ["Relaxed Na₃Si₁₇: space group Fd-3m, 40 atoms in the primitive cell, 19.73 Å³ per atom, 2.30 g/cm³", "Neighbours: Na1 has 28 Si (12 at 3.91, 12 at 3.99 and 4 at 4.00 Å). Na2 has 20 Si (2 at 3.18, 6 at 3.26 and 12 at 3.36 Å). Si1 has 4 Si at 2.36 Å and 4 Na at 3.18 Å. Si2 has 4 Si at 2.36 Å and 3 Na at 3.26 Å. Si3 has 4 Si (2 at 2.35, 1 at 2.36 and 1 at 2.39 Å) and 2 Na at 3.36 Å [2 more Na at 3.91 to 3.99 Å].", "Formation energy: 0.031 eV per atom, from bcc Na (space group Im-3m) and Si (space group Fd-3m).", "Magnetism: no moments survive from a start with parallel spins.", "Band gap (MS2): none, so it is a metal. Its Fermi level lies about 0.8 eV above a gap of about 1.1 eV, with 6 electrons between them for every 40 atoms. The density of states at the Fermi level, averaged over about 0.1 eV, is 0.34 per eV per atom."]}, "run_times": {"this_calculation": ["The learned potential PET-MAD, first guess at the structure, which DFT may not use (40 atoms): 10 s on 4 vCPUs (Intel Xeon).", "VASP, MS2 single point (40 atoms, 2×2×2 k-mesh, spin-polarised, light settings): 11 min on 4 vCPUs (AMD EPYC).", "The learned potential PET-OMat, finite-difference Hessian to precondition DFT's relaxation, 2 runs (40 atoms): 11 to 12 s each on 4 vCPUs.", "VASP, MS2 relaxation, 2 runs (40 atoms): 12 min (4×4×4 k-mesh, 3 steps) and 20 min (3×3×3 k-mesh, 4 steps) on 16 vCPUs (AMD EPYC).", "VASP, MS2 single point with band energies (40 atoms, 4×4×4 k-mesh, bands at 22 k-points): 12 min on 16 vCPUs (Intel Xeon).", "Together these used 12 vCPU-hours."]}}